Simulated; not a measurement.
{"formula": "CaB4O7", "space_group": "Pmn2_1", "property": "point defect", "of": {"defect": "Cl on O's site", "site": ["O", "2a", 0, 0.7831, 0.6033]}, "method": {"name": "DD-RSH-CAM supercell at one k-point, with the atoms held where r²SCAN left them after a search in PBEsol, and corrected for its size", "program": "VASP 6.6.1, with our DFT code for the band gap and the permittivities, and pydefect 0.10.1 for the correction", "known_error": "Seventeen donors' levels were 0.19 eV from measured ones on average, but the six deeper than 0.1 eV were 0.4 off and the worst 1.7."}, "notes": ["The study in r²SCAN has these doubts. A charge more negative than −1 would be unusual for this defect, and isn't counted. Its last electrons may be trapped on the host's atoms beside it. Whether a charge more negative than −1 is stable isn't known, since that turns on an energy that this method can't give. The hybrid ran only on its structures, so a level beside a charge of −2 isn't settled here either.", "Only the nearest neighbours are listed, so longer bonds may be left out.", "In our tests on nine oxides of Zn, Cd or main-group metals, DD-RSH-CAM's gap was always wider than the measured one, by 0.7 eV on average. So this gap may be too wide, and levels may lie nearer one edge or both than is given.", "The remaining notes are on the crystal's structure and ground state.", "A real form can lie above another if it is made at high pressure or temperature. DFT can also misrank two forms, as r²SCAN puts rutile above anatase, and hcp Co above bcc.", "The gap in r²SCAN is typically 20 to 30% too narrow, by our tests."], "caution": "Some of these results are doubtful; see the notes after them.", "structure": {"cell": {"a": 10.583, "b": 4.367, "c": 4.192}, "sites": [["Ca", "2a", 0, 0.1955, 0], ["B", "4b", 0.1206, 0.6731, 0.4933], ["B", "4b", 0.2493, 0.8218, 0.0164], ["O", "2a", 0, 0.7831, 0.6033], ["O", "4b", 0.1336, 0.7229, 0.1529], ["O", "4b", 0.1378, 0.3522, 0.5704], ["O", "4b", 0.2251, 0.8629, 0.6571]], "relaxed_in": "r²SCAN", "starting_structure": "a calculated one from the Materials Project"}, "values": {"host_band_gap_eV": 11.03, "stable_charges": [1, -1], "further_charges_may_be_stable": true, "transition_levels": [{"charges": "+1/-1", "above_valence_band_eV": 7.2, "below_conduction_band_eV": 3.83}]}, "ground_state": {"method": "r²SCAN", "program": "our DFT code", "energy_above_hull_meV_per_atom": 6, "magnetic_order": "none"}, "notes_on_the_results": {"notes": ["Charges from +1 to −3 were calculated, in a supercell of 120 atoms whose images lie 9.5 Å apart. There, at one mean-value k-point, away from Γ, VASP relaxed 19 defect structures with PBEsol, and then, with r²SCAN, the best at each charge that the defect held. A relaxation stops, often at its first step in the second functional, once it is predicted to gain under 4 meV more in the first or 8 meV in the second, and that gain is counted. One that runs out of steps may have up to 50 meV left. The size correction (after Kumagai and Oba) uses a static permittivity of 9.9 to 13.5 by axis. Of three sites it is on the one that is lowest at a charge of +1, by 0.16 and 1.31 eV in PBEsol. Its other charges were started only there, and on another site its levels may differ. Of the four sites that O has, only three were calculated.", "VASP then ran DD-RSH-CAM on five of the defect's structures and on the perfect cell, with the atoms held. Those are the states that were stable in r²SCAN or might become so, and the hybrid hasn't tested any other charge. The valence-band top is the perfect cell's highest level, moved by r²SCAN's step from its k-point to the true top, and the gap of 11.0 eV is DD-RSH-CAM's by our DFT code. DD-RSH-CAM's share of exact exchange falls from 100% at short range to 33% at long range, which is the inverse of the crystal's electronic permittivity, and is half way between at 0.3 Å.", "As the Fermi level rises through the gap, the defect's charge seems to go from +1 to −1, then −2, then −3. (+1/−1) lies 7.20 eV above the valence-band top and 3.83 eV below the conduction-band bottom. It takes more than one electron at once (negative U), and there the charge 0 lies 1.57 eV higher. (−1/−2) isn't settled, and came out 8.69 eV above the valence-band top and 2.34 eV below the conduction-band bottom. (−2/−3) isn't settled, and came out 9.34 eV above the valence-band top and 1.69 eV below the conduction-band bottom.", "Counting from the valence-band top, the study from r²SCAN's energies, in HSE06's gap of 8.6 eV, has (+1/−1) at 5.58 eV; (−1/−2) at 7.15 eV; (−2/−3) at 8.09 eV. That puts (+1/−1) 3.01 eV, (−1/−2) 1.44 eV and (−2/−3) 0.50 eV below HSE06's conduction-band bottom. Not all of that study's levels are settled.", "At a charge of +1, it has 2 B at 1.90 Å and 1 Ca at 2.68 Å, where O had 2 B at 1.44 Å and 1 Ca at 2.45 Å, and lies 0.3 Å off the site. At a charge of −1, it has 2 B at 1.97 Å and 1 Ca at 2.60 Å, where O had 2 B at 1.44 Å and 1 Ca at 2.45 Å, and lies 0.4 Å off the site, and 2 B atoms have moved 0.9 Å off their sites. At a charge of −2, with one unpaired electron and 53% of the atoms' spin on one B, it has 2 B at 1.92 to 2.42 Å and 1 Ca at 2.52 Å, where O had 2 B at 1.44 Å and 1 Ca at 2.45 Å, and lies 0.4 Å off the site, and one B atom has moved 1.3 Å off its site. At a charge of −3, it has 3 Ca at 2.37 to 2.83 Å, 2 B at 2.52 Å and 8 O at 2.56 to 2.84 Å, where O had 2 B at 1.44 Å, 6 O at 2.37 to 2.72 Å and 1 Ca at 2.45 Å, and lies 0.7 Å off the site, and 2 B atoms have moved 1.2 Å off their sites.", "The remaining notes are on the crystal's structure and ground state.", "The crystal lies 6 meV per atom above another structure of this formula, one from the Materials Project in space group P2_1/c."]}, "run_times": {"this_property": ["Our DFT code, r²SCAN DFPT permittivity and Born charges with their ground state (24 atoms, 60 k-points, further k-points of its own for the field's response): 16 s on 16 vCPUs (AMD EPYC).", "Our DFT code, RPA@r²SCAN dielectric matrix at one q-point with its ground state (24 atoms, 4 k-points, 808 empty bands, 150 eV screening cutoff): 20 s on 16 vCPUs (AMD EPYC).", "Our DFT code, DD-RSH-CAM single point (24 atoms, 36 k-points): 42 s on 16 vCPUs (AMD EPYC).", "Our DFT code, DD-RSH-CAM's screened stand-in single point with band energies (24 atoms, 36 k-points, bands at 2 k-points): 70 s on 16 vCPUs (AMD EPYC).", "Our DFT code, r²SCAN single point (24 atoms, 60 k-points): 12 s on 4 vCPUs (AMD EPYC).", "Our DFT code, HSE06 single point with band energies (24 atoms, 36 k-points, bands at 2 k-points): 41 s on 16 vCPUs (AMD EPYC).", "Our DFT code, r²SCAN single point with band energies (24 atoms, 147 k-points, bands at 4 k-points): 20 s on 4 vCPUs (AMD EPYC).", "Our DFT code, r²SCAN DFPT Γ-point phonons, permittivity and Born charges with their ground state (24 atoms, 60 k-points, further k-points of its own for the field's response): 46 s on 16 vCPUs (AMD EPYC).", "pydefect, finite-size charge corrections, 24 runs: 2 to 3 s each on 4 vCPUs (AMD EPYC), summing to 54 s.", "Its runs, timed or not, include those on the perfect crystal, and the semilocal search for the defect's structures."]}}